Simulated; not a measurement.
{"formula": "SiC", "space_group": "P6_3mc", "property": "point defect", "of": {"defect": "As on C's site", "site": ["C", "2b", "1/3", "2/3", 0.4381]}, "method": {"name": "HSE06 supercell at one k-point, with the atoms relaxed from where r²SCAN left them after a search in PBEsol, and corrected for its size, with r²SCAN's changes of energy in a larger supercell of 184 atoms", "program": "VASP 6.6.1, with our DFT code for the band gap and the permittivities, and pydefect 0.10.1 for the correction", "known_error": "This sort of defect wasn't checked systematically, but donors' levels deeper than 0.1 eV were 0.3 eV from measured ones on average, and anion vacancies' 0.5 eV; those tests had no larger supercell and no relaxation in the hybrid. This method failed a later check on impurities of many sorts, though it would have passed without the cases in Ge. It missed 11 of 52 measured levels, and we allowed at most a fifth. With each missed one put at a band edge, it was off by 17% of the gap on average, and a guess of mid-gap by 24%. That leaves out 54 more, which it hadn't settled or hadn't been run for. Of the 33 in hosts other than Ge it missed 2, and was off by 9%, against that guess's 24%."}, "notes": ["Only the nearest neighbours are listed, so longer bonds may be left out. An element's sites are numbered in the order in which the structure lists them.", "The remaining notes are on the crystal's structure and ground state.", "A crystal with this formula and space group has been made, but this one began from another, predicted structure, and needn't have the same arrangement of atoms.", "The gap in r²SCAN is typically 20 to 30% too narrow, by our tests."], "caution": "Some of these results are doubtful; see the notes after them.", "values": {"host_band_gap_eV": 3.14, "stable_charges": [1, 0], "further_charges_may_be_stable": true, "transition_levels": [{"charges": "+1/0", "above_valence_band_eV": null, "below_conduction_band_eV": null}]}, "structure": {"cell": {"a": 3.078, "c": 10.076}, "sites": [["Si", "2a", 0, 0, 0], ["Si", "2b", "1/3", "2/3", 0.2501], ["C", "2a", 0, 0, 0.1874], ["C", "2b", "1/3", "2/3", 0.4381]], "relaxed_in": "r²SCAN", "starting_structure": "a calculated one from the Alexandria database"}, "ground_state": {"method": "r²SCAN", "program": "our DFT code", "energy_above_hull_meV_per_atom": 0, "magnetic_order": "none"}, "notes_on_the_results": {"notes": ["Charges from +1 to −1 were calculated, in a supercell of 96 atoms whose images lie 10.1 Å apart. There, at one mean-value k-point, away from Γ, VASP relaxed 22 defect structures with PBEsol, and then, with r²SCAN, the best at each charge that the defect held. A relaxation stops, often at its first step in the second functional, once it is predicted to gain under 4 meV more in the first or 8 meV in the second, and that gain is counted. One that runs out of steps may have up to 50 meV left. The size correction (after Kumagai and Oba) uses a static permittivity of 9.8 to 10.4 by axis. Each of two sites of C had its own search through the charges. The numbers here are for the site C2, on which the defect costs least in r²SCAN, to within 0.05 eV, at a charge of +1.", "VASP then relaxed the perfect cell and two of the defect's structures in HSE06, on the same lattice. The perfect cell's atoms hardly moved. The valence-band top is the perfect cell's highest level, moved by r²SCAN's step from its k-point to the true top, and the gap of 3.1 eV is HSE06's by our DFT code.", "A carrier is widely spread in the hybrid. In so small a cell its exchange with itself and the size correction then make its level too deep, so that isn't settled.", "With r²SCAN, VASP also relaxed the states that are stable or nearly so in a larger supercell, of 184 atoms whose images lie 13.0 Å apart, and corrected them likewise. That changed their energies by −0.04 eV at +1. HSE06 wasn't run in that cell, and its energies at those charges are given the same changes.", "As the Fermi level rises through the gap, the defect's charge goes from +1 to 0. (+1/0) isn't settled, and came out 3.02 eV above the valence-band top and 0.12 eV below the conduction-band bottom. No negative state was found to be stable in the gap.", "Counting from the valence-band top, the study from r²SCAN's energies, in the same gap, has (+1/0) shallow, about 0.049 eV from the conduction-band bottom by a hydrogen-like model.", "At a charge of +1, it has 4 Si at 2.20 Å, where C had 4 Si at 1.89 Å. At a charge of 0, with one unpaired electron and 31% of the atoms' spin on five Si, one As and two C, it has 4 Si at 2.20 Å, where C had 4 Si at 1.89 Å.", "The defect's own relaxation in HSE06 gained 0.02 eV at +1 and 0.01 eV at 0. At a charge of 0 a carrier has a wide orbital, which in so small a cell gains up to 0.13 eV too much by exchange with itself, so it may be bound that much less.", "At a charge of −1 the extra electrons spread widely from each of the search's usual starting structures that settled in PBEsol, whose conduction band lies too low. So four distorted starting structures were relaxed again at a k-point where that band lies 0.77 eV higher. None gave a settled structure with those electrons localised in the gap. A DX centre isn't ruled out.", "The levels on the other site are only for information, and are from r²SCAN's energies in the first supercell, counted from HSE06's valence-band top. On C1 it costs 0.02 eV more in mid-gap, and has (+1/0) shallow, about 0.049 eV from the conduction-band bottom by a hydrogen-like model.", "HSE06 often makes so wide a gap too narrow, by a few tenths of an eV or, in the widest, by over 2 eV, so levels may lie further from one edge or both than is given, and one just inside the true gap may be missed.", "The functionals r²SCAN and HSE06 agree that this defect can turn positive (a donor level), and that it is stable at a charge of +1 and 0. A level counts here however deep it is, and needn't dope the crystal. Further charges may be stable in each. The defect has no settled list of charges in DD-RSH-CAM. No level has a value in two of them. These results aren't independent: each hybrid starts from r²SCAN's structures and spins and tries no other charge, and r²SCAN takes HSE06's band edges.", "Across a series of dopants on C's site in this crystal, r²SCAN, HSE06 and DD-RSH-CAM mostly agree on the trend of the levels that all three give as values. Among 26 dopants, 612 pairs of those levels have the same charges and lie at least 5% of the gap apart in some functional, and all three put 551 of these pairs in the same order. That leaves out any level that one of them doesn't settle, on which they may agree less. On whether a dopant can turn positive, negative, both or neither anywhere in the gap, they agree for 20 of the 24 whose stable charges all three give."]}, "run_times": {"this_property": ["Our DFT code, r²SCAN single point (8 atoms, 192 k-points): 10 s on 4 vCPUs (Intel Xeon).", "Our DFT code, HSE06 single point with band energies (8 atoms, 192 k-points, bands at 2 k-points): 10 s on 16 vCPUs (Intel Xeon).", "Our DFT code, r²SCAN single point with band energies (8 atoms, 300 k-points, bands at 4 k-points): 7 s on 4 vCPUs (Intel Xeon).", "Our DFT code, r²SCAN DFPT Γ-point phonons, permittivity and Born charges with their ground state (8 atoms, 192 k-points, further k-points of its own for the field's response): 13 s on 16 vCPUs (Intel Xeon).", "pydefect, finite-size charge corrections, 22 runs: 2 to 4 s each on 4 vCPUs (AMD EPYC), summing to 59 s.", "Its runs, timed or not, include those on the perfect crystal, and the semilocal search for the defect's structures."]}}